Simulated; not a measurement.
{"formula": "Hf3MoAl8", "space_group": "R3m", "property": "optical response and colour of a metal", "method": {"name": "r²SCAN", "program": "dft", "known_error": "In our tests on 21 metals, its reflectance near 633 nm missed the measured one by 4 percentage points in the median, but by 19 to 28 in copper, TiN and AuAl₂, and in an earlier test by 38 in VN."}, "notes": ["The spectrum is that of independent particles, without local fields or spin–orbit coupling. The free electrons' damping isn't calculated, but taken as 0.1 eV. The transitions between bands are smeared by 0.1 eV, and their lifetimes, which would smooth peaks and dips, are left out.", "A reflectance is a flat surface's at normal incidence, and the colour is that of its mirror reflection in daylight. They and ε are means over polarisations. The film is free-standing and has that mean ε, and the sunlight is AM1.5G. The sphere is far smaller than the wavelength, and a value for a range is a mean over photon energy.", "The lowest plasmon is taken as the first energy at which ε₁ rises through zero with an ε₂ under 2, or under 5 if that zero is sharp. The strongest peak of energy loss can lie far higher. Over 8 eV ε₁ often grazes zero, so the plasmon can be many eV wide, and another zero could have counted. Its energy hasn't been tested against measurement."], "values": {"unscreened_plasma_energy_of_free_electrons_eV": 3.13, "least_unscreened_plasma_energy_over_polarisations_eV": 3.06, "polarisation_of_plasmon_and_onset": "none, as they are those of the mean ε", "lowest_plasmon_eV": 17.25, "interband_onset_eV": null, "reflectance_percent": {"450 nm": 54, "550 nm": 54, "633 nm": 56, "650 nm": 55}, "permittivity_at_633_nm": {"ε1": 6.4, "ε2": 27}, "interband_ε2": {"0.5 eV": 85, "0.75 eV": 42, "1 eV": 34, "1.25 eV": 29, "1.5 eV": 24, "2 eV": 27, "3 eV": 19, "5 eV": 12}, "colour_CIELAB": {"L*": 79, "a*": 0, "b*": 0, "C*": 1}, "sunlight_absorbed_by_an_opaque_piece_percent": 43, "daylight_through_a_10_nm_film_percent": 18, "width_of_hyperbolic_range_eV": 0.0, "absorption_of_a_small_sphere_in_water_um2_per_um3": {"400 to 700 nm": 11, "700 to 1350 nm": 4.8}, "mean_interband_ε2_from_800_to_2500_nm": 39}, "structure": {"cell": {"a": 5.185, "c": 25.449}, "sites": [["Hf", "3a", 0, 0, 0], ["Hf", "3a", 0, 0, 0.1271], ["Hf", "3a", 0, 0, 0.5046], ["Mo", "3a", 0, 0, 0.626], ["Al", "3a", 0, 0, 0.3143], ["Al", "3a", 0, 0, 0.8149], ["Al", "9b", 0.1662, 0.8338, 0.3969], ["Al", "9b", 0.166, 0.834, 0.8983]], "relaxed_in": "r²SCAN", "starting_structure": "a calculated one from the Alexandria database"}, "ground_state": {"method": "r²SCAN", "program": "dft", "energy_above_hull_meV_per_atom": 88, "magnetic_order": "none"}, "notes_on_the_results": {"notes": ["The free electrons' plasma energy is 3.13 eV (3.1 across c and 3.3 along c). The mean ε₁ first rises through zero at 1.00 eV, but with an ε₂ of 35 that is too damped to count as a plasmon. The lowest zero that is sharp, or has little loss, is the plasmon at 17.25 eV.", "The mean ε₂ of the transitions between bands is already over 1 at 0.3 eV, the lowest energy that is looked at, so no onset is given. A clear window, in which it stays under 1 just above the plasmon, is looked for only where the plasmon lies under 5 eV.", "The absorption of a small sphere of it in water has no strong, clear peak between 0.5 and 5 eV, but rises to 46 μm² per μm³ by 5 eV. The sphere's plasmon needs ε₁ near −3.5 and a small ε₂.", "From 3.09 eV to 3.29 eV, ε₁ is negative for one polarisation and positive for another, and that is the widest of several such stretches. But to count as hyperbolic it has to be larger in size than ε₂ in both, and no such range is 0.05 eV wide. Within that stretch it comes nearest at 3.11 eV, where ε is 0.16 + 18i across c and −0.12 + 19i along c."]}, "run_times": {"this_property": ["r²SCAN single point with independent-particle optics (12 atoms, 338 k-points, 169-point k-mesh for the optics, 139 bands, k·p interpolation between the k-points): 2.5 min on 4 vCPUs (Intel Xeon)."]}}